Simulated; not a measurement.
{"formula": "Y4InTe3", "space_group": "Cmmm", "property": "plasma frequency and Fermi velocity", "method": {"name": "r²SCAN+rVV10", "program": "The DFT code and BoltzTraP2 26.3.1", "known_error": "In our tests on 28 metals, its plasma frequencies missed the measured ones by 13% in the median and were mostly too high, most of all in the magnets Fe and FeSn, at 1.7 and 2.6 times the measured."}, "notes": ["BoltzTraP2 interpolated the bands from 387 irreducible k-points. The sums over the Fermi surface are at 300 K, without spin–orbit coupling. The plasma frequency is Drude's, unscreened. All electrons are taken to have one mean free path λ, which isn't calculated. Correlations that make electrons heavier are left out."], "values": {"plasma_frequency_eV": 3.43, "rms_fermi_velocity_1e5_m_per_s": 5.97, "resistivity_times_mean_free_path_1e-16_ohm_m2": 26.4, "lowest_plasma_frequency_eV": 3.29, "highest_plasma_frequency_eV": 3.55, "resistivity_times_mean_free_path_along_best_axis_1e-16_ohm_m2": 24.5, "resistivity_times_mean_free_path_along_worst_axis_1e-16_ohm_m2": 27.8}, "structure": {"cell": {"a": 8.8, "b": 12.348, "c": 4.325}, "sites": [["Y", "4g", 0.2607, 0, 0], ["Y", "4j", 0, 0.2583, 0.5], ["In", "2c", 0.5, 0, 0.5], ["Te", "2d", 0, 0, 0.5], ["Te", "4e", 0.25, 0.25, 0]], "relaxed_in": "r²SCAN+rVV10", "starting_structure": "a calculated one from the Alexandria database"}, "ground_state": {"method": "r²SCAN+rVV10", "program": "dft", "energy_above_hull_meV_per_atom": 19, "magnetic_order": "none"}, "notes_on_the_results": {"notes": ["The plasma frequency is 3.55 eV along b, 3.43 along c and 3.29 along a, with a root mean square of 3.43. On their own k-mesh, these sums have 0.37 states per eV and atom at the Fermi level.", "The resistivity times λ is 24.5 × 10⁻¹⁶ Ω m² along c, 27.1 along b and 27.8 along a, with a harmonic mean of 26.4."]}, "run_times": {"this_property": ["r²SCAN+rVV10 single point with band energies, 5 runs (8 atoms, 224 k-points): from 8 s (bands at 65 k-points) to 17 s (bands at 320 k-points) on 16 vCPUs (AMD EPYC), summing to 63 s.", "BoltzTraP2, band interpolation and Boltzmann transport, 3 runs (8 atoms): from 3 s (5 bands, 65 irreducible k-points) to 3 s (4 bands, 387 irreducible k-points) on 4 vCPUs (Intel Xeon), summing to 9 s.", "Together these used 17 vCPU-minutes."]}}